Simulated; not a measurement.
{"formula": "Ba4Zn4Al", "space_group": "P4_2/n", "property": "plasma frequency and Fermi velocity", "method": {"name": "r²SCAN", "program": "The DFT code and BoltzTraP2 26.3.1", "known_error": "In our tests on 28 metals, its plasma frequencies missed the measured ones by 13% in the median and were mostly too high, most of all in the magnets Fe and FeSn, at 1.7 and 2.6 times the measured."}, "notes": ["BoltzTraP2 interpolated the bands from 951 irreducible k-points. The sums over the Fermi surface are at 300 K, without spin–orbit coupling. The plasma frequency is Drude's, unscreened. All electrons are taken to have one mean free path λ, which isn't calculated. Correlations that make electrons heavier are left out."], "structure": {"origin_choice": 2, "cell": {"a": 9.363, "c": 6.859}, "sites": [["Ba", "8g", 0.0273, 0.6789, 0.0992], ["Zn", "8g", 0.0256, 0.3741, 0.4003], ["Al", "2a", 0.25, 0.25, 0.25]], "relaxed_in": "r²SCAN", "starting_structure": "a calculated one from the Alexandria database"}, "values": {"plasma_frequency_eV": 2.31, "rms_fermi_velocity_1e5_m_per_s": 2.78, "resistivity_times_mean_free_path_1e-16_ohm_m2": 27.3, "lowest_plasma_frequency_eV": 1.99, "highest_plasma_frequency_eV": 2.84, "resistivity_times_mean_free_path_along_best_axis_1e-16_ohm_m2": 19.3, "resistivity_times_mean_free_path_along_worst_axis_1e-16_ohm_m2": 34.4}, "ground_state": {"method": "r²SCAN", "program": "dft", "energy_above_hull_meV_per_atom": 98, "magnetic_order": "none"}, "notes_on_the_results": {"notes": ["The plasma frequency is 1.99 eV in the ab plane and 2.84 along c, with a root mean square of 2.31. On their own k-mesh, these sums have 0.88 states per eV and atom at the Fermi level.", "The resistivity times λ is 34.4 × 10⁻¹⁶ Ω m² in the ab plane and 19.3 along c, with a harmonic mean of 27.3."]}, "run_times": {"this_property": ["r²SCAN single point with band energies, 9 runs (18 atoms, 72 k-points): from 19 s (bands at 26 k-points) to 1.9 min (bands at 320 k-points) on 16 vCPUs, summing to 9.2 min.", "BoltzTraP2, band interpolation and Boltzmann transport, 5 runs (18 atoms, 10 bands): from 2 s (26 irreducible k-points) to 6 s (951 irreducible k-points) on 4 vCPUs (Intel Xeon), summing to 15 s.", "Together these used 2.5 vCPU-hours."]}}